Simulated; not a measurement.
{"formula": "Sr3Ti2O7", "space_group": "I4/mmm", "property": "point defect", "of": {"defect": "Ti vacancy"}, "method": {"name": "HSE06 supercell at one k-point, with the atoms relaxed from where r²SCAN left them after a search in PBEsol, and corrected for its size", "program": "VASP 6.6.1, with our DFT code for the band gap and the permittivities, and pydefect 0.10.1 for the correction", "known_error": "This sort of defect wasn't checked systematically, but donors' levels deeper than 0.1 eV were 0.3 eV from measured ones on average, and anion vacancies' 0.5 eV; those tests had no relaxation in the hybrid."}, "notes": ["Charges from +2 to −4 were calculated, in a supercell of 108 atoms whose images lie 11.7 Å apart. There, at one mean-value k-point, away from Γ, VASP relaxed 54 defect structures with PBEsol, and then, with r²SCAN, the best at each charge that the defect held. A relaxation stops, often at its first step in the second functional, once it is predicted to gain under 4 meV more in the first or 8 meV in the second, and that gain is counted. One that runs out of steps may have up to 50 meV left. The size correction (after Kumagai and Oba) uses a static permittivity of 28 to 183 by axis.", "The remaining notes are on the crystal's structure and ground state.", "The gap in r²SCAN is typically 20 to 30% too narrow, by our tests."], "caution": "Some of these results are doubtful; see the notes after them.", "values": {"host_band_gap_eV": 3.46, "stable_charges": [2, 1, 0, -2, -4], "transition_levels": [{"charges": "+2/+1", "above_valence_band_eV": 0.85, "below_conduction_band_eV": 2.61}, {"charges": "+1/0", "above_valence_band_eV": 0.88, "below_conduction_band_eV": 2.58}, {"charges": "0/-2", "above_valence_band_eV": 1.31, "below_conduction_band_eV": 2.14}, {"charges": "-2/-4", "above_valence_band_eV": 1.36, "below_conduction_band_eV": 2.1}]}, "structure": {"cell": {"a": 3.902, "c": 20.343}, "sites": [["Sr", "2a", 0, 0, 0], ["Sr", "4e", 0, 0, 0.1843], ["Ti", "4e", 0, 0, 0.4024], ["O", "2b", 0, 0, 0.5], ["O", "4e", 0, 0, 0.3064], ["O", "8g", 0, 0.5, 0.0961]], "relaxed_in": "r²SCAN", "starting_structure": "a measured one from the Crystallography Open Database"}, "ground_state": {"method": "r²SCAN", "program": "our DFT code", "energy_above_hull_meV_per_atom": 0, "magnetic_order": "none"}, "notes_on_the_results": {"notes": ["VASP then relaxed the perfect cell and seven of the defect's structures in HSE06, on the same lattice. The perfect cell's atoms moved by up to 0.01 Å, which gained 0.03 eV, and the defect's structures were given the same moves beforehand. The valence-band top is the perfect cell's highest level, moved by r²SCAN's step from its k-point to the true top. The gap of 3.46 eV is HSE06's by our DFT code on r²SCAN's structure, plus the 0.02 eV by which relaxing widened it at the cell's k-point.", "With r²SCAN, VASP also ran the states that are stable or nearly so in a larger supercell, of 240 atoms whose images lie 15.3 Å apart, but not every run there finished and came to rest. So they all keep the first cell's energies.", "As the Fermi level rises through the gap, the defect's charge goes from +2 to +1, then 0, then −2, then −4. (+2/+1) lies 0.85 eV above the valence-band top and 2.61 eV below the conduction-band bottom. (+1/0) lies 0.88 eV above the valence-band top and 2.58 eV below the conduction-band bottom. (0/−2) lies 1.31 eV above the valence-band top and 2.14 eV below the conduction-band bottom. It takes more than one electron at once (negative U), and there the charge −1 lies 0.14 eV higher. (−2/−4) lies 1.36 eV above the valence-band top and 2.10 eV below the conduction-band bottom. It takes more than one electron at once (negative U), and there the charge −3 lies 0.23 eV higher.", "Counting from the valence-band top, the study from r²SCAN's energies, in HSE06's gap of 3.44 eV on r²SCAN's structure, has (+2/+1) at 0.81 eV; (+1/0) at 0.91 eV; (0/−4) at 1.28 eV.", "At a charge of −4, its 6 nearest O (at first 1.94 to 1.98 Å away) move by 0.1 to 0.4 Å outwards. At a charge of −2, one O atom nearby moves 2.7 Å, and then has 1 O at 1.43 Å. At a charge of 0, one O atom nearby moves 1.6 Å, and then has 2 O at 1.44 Å. At a charge of +1, with one unpaired electron and 77% of the atoms' spin on two O, one O atom nearby moves 1.6 Å, and then has 2 O at 1.31 to 1.37 Å. At a charge of +2, one O atom nearby moves 2.3 Å, into the empty site, and then has 3 O at 1.40 to 1.47 Å.", "The defect's own relaxation in HSE06 gained 0.16 eV at +2, 0.12 eV at +1, 0.07 eV at 0, 0.10 eV at −1, 0.06 eV at −2, 0.05 eV at −3 and 0.03 eV at −4.", "The following capture's numbers are only for information, and aren't settled, since one of its two states isn't counted as stable. At a charge of −2 the defect can capture an electron from the conduction-band bottom, which frees 1.87 eV. Its luminescence isn't settled, since with the atoms held the charge of −3 didn't stay on the defect, so these numbers are only for information. The atoms then rearrange, by 13.5 amu^½ Å in mass-weighted distance, and give 2.20 eV to phonons, which is more than that, so it gives off no light. Of that relaxation, 0.20 eV is the correction for the cell's size, mostly for the ions' polarisation beyond it. The motion and its forces are only those within the cell. An atom moves by 1.5 Å or more, so that distance is too long if a like site lies nearer. By the forces that set off that motion, the phonons' mean energy is 15 meV, and so the Huang–Rhys factor is 148. The two states' parabolas cross 0.01 eV up, which is the classical barrier to capture without light. Any error in HSE06's gap passes into these energies. This capture is at the level (−2/−3), 1.59 eV above the valence-band top and 1.87 eV below the conduction-band bottom. That isn't among the levels above, since the state at a charge of −3 misses being stable by 0.23 eV where it comes nearest. In that state, with one unpaired electron and 87% of the atoms' spin on one O, its 6 nearest O (at first 1.94 to 1.98 Å away) move about 0.15 Å outwards.", "At a charge of +1 and 0 at least one starting structure didn't settle, or rearranged the whole cell, and is left out. At a charge of −2 or above, the vacancy's holes can bond the anions around it in many ways. So further starting structures brought those anions together, or moved one towards the empty site. The most promising new structures, if any, were also relaxed in r²SCAN, and count where it finds them clearly lower. A still lower one isn't ruled out.", "At a charge of +2 it has in effect become O on Ti's site beside a vacancy of O. No barrier to that change was calculated, so a plain vacancy may persist, with other levels. Only the nearest neighbours are listed, so longer bonds may be left out.", "The charge +1 is stable by only 0.02 eV, which is within this method's error, so it may not be stable at all. In such a compound of Ti, HSE06's gap may be too wide as well as too narrow, and the levels' depths err with it."]}, "run_times": {"this_property": ["Our DFT code, r²SCAN single point (12 atoms, 64 k-points): 7 s on 4 vCPUs (AMD EPYC).", "Our DFT code, HSE06 single point with band energies (12 atoms, 64 k-points, bands at 4 k-points): 12 min on 16 vCPUs (AMD EPYC).", "Our DFT code, r²SCAN single point with band energies (12 atoms, 144 k-points, bands at 4 k-points): 9 s on 4 vCPUs (AMD EPYC).", "Our DFT code, r²SCAN DFPT Γ-point phonons, permittivity and Born charges with their ground state (12 atoms, 100 k-points, further k-points of its own for the field's response): 16 s on 16 vCPUs (AMD EPYC).", "pydefect, finite-size charge corrections, 57 runs: 2 to 5 s each on 4 vCPUs, summing to 3.0 min.", "Its runs, timed or not, include those on the perfect crystal, and the semilocal search for the defect's structures."]}}